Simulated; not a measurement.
{"formula": "Ni2HfGa", "space_group": "Fm-3m", "property": "relaxed structure and ground state", "method": {"name": "BLYP", "program": "dft", "in_general": "The crystal is relaxed with density functional theory in a plane-wave PAW code, using BLYP, a GGA functional, with spin. DFT starts from a learned potential's guess (PET-MAD or PET-OMat) where that lies near the starting structure, and from the starting structure too where the guess goes far. A few collinear magnetic orders are tried wherever a moment survives, and the relaxation keeps the starting symmetry unless such an order lowers it. All this is at 0 K, for perfectly ordered crystals, without zero-point energy, spin–orbit coupling, a Hubbard U or long-range dispersion forces."}, "values": {"volume_Å3_per_atom": 14.73, "density_g_per_cm3": 10.31, "formation_energy_eV_per_atom": -0.476, "band_gap_eV": 0.0, "magnetic_order": "none"}, "structure": {"cell": {"a": 6.176}, "sites": [["Ni", "8c", 0.25, 0.25, 0.25], ["Hf", "4a", 0, 0, 0], ["Ga", "4b", 0.5, 0.5, 0.5]], "relaxed_in": "BLYP", "starting_structure": "a measured one from the Crystallography Open Database", "before_relaxation": {"space_group": "Fm-3m", "cell": {"a": 6.045}, "sites": [["Ni", "8c", 0.25, 0.25, 0.25], ["Hf", "4a", 0, 0, 0], ["Ga", "4b", 0.5, 0.5, 0.5]]}}, "measured": ["Measured at an unlisted temperature: a = 6.045 Å (Materials Letters 1, 90, 1983; COD 1523077). The relaxed volume is 6.6% larger."], "notes_on_the_results": {"notes": ["Relaxed Ni₂HfGa: space group Fm-3m, 4 atoms in the primitive cell, 14.73 Å³ per atom, 10.31 g/cm³", "Neighbours: Ni has 4 Ga at 2.67 Å, 4 Hf at 2.67 Å and 6 Ni at 3.09 Å. Hf has 8 Ni at 2.67 Å and 6 Ga at 3.09 Å. Ga has 8 Ni at 2.67 Å and 6 Hf at 3.09 Å.", "Formation energy: −0.476 eV per atom, from ferromagnetic fcc Ni (space group Fm-3m), hcp Hf (space group P6_3/mmc) and α-Ga (space group Cmce).", "Magnetism: no moments. No lower state came from starting with parallel or opposed spins.", "Band gap (BLYP): none, so it is a metal. The density of states at the Fermi level, averaged over about 0.1 eV, is 0.75 per eV per atom."]}, "run_times": {"this_calculation": ["BLYP single point, 15 runs: from 4 s (4 atoms, 8×8×8 k-mesh, light settings) to 13 s (8 atoms, 256 k-points, spin-polarised, light settings) on 4 vCPUs, summing to 2.0 min.", "BLYP relaxation, 2 runs (4 atoms): 7 s (9×9×9 k-mesh, 5 steps) and 10 s (15×15×15 k-mesh, 4 steps) on 4 vCPUs.", "BLYP single point with band energies (4 atoms, 9×9×9 k-mesh, bands at 132 k-points): 4 s on 4 vCPUs (Intel Xeon).", "Together these used 9.3 vCPU-minutes."]}}